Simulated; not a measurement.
{"formula": "C30H22N6", "space_group": "P-1", "property": "relaxed structure and formation energy", "method": {"name": "r²SCAN+rVV10", "program": "dft", "known_error": "On molecular and organic crystals with hydrogen in our tests, none with a Hubbard U, it put 14 formation energies 0.1 eV per atom below their measured enthalpies, and made volumes 5% too small, on average. Its competing phases and elements may have used any of our builds. Put on one zero, their energies agreed within 0.13 meV per atom in nine of ten, but about one magnetic run in fifty ended in another state."}, "notes": ["The hull is built from a list of measured and predicted phases of these elements, in the same method. Most of those were relaxed by a learned potential and then loosely by DFT, which in a few left the potential's cell as it was.", "The formation energy leaves out zero-point energy, which matters with so much hydrogen.", "The cohesive energy is relative to free atoms, and not to free molecules.", "An organic compound can lie far above the hull and still keep, since its bonds change only over high barriers.", "The groups are judged by their atoms' distances, and leave out bonds to metals.", "A label such as C1 counts that element's sites, in the structure's order.", "The formation energy is relative to graphite, H₂ molecules and N₂ molecules.", "Our list of phases has no other structure of this formula, so none was compared."], "caution": "Some of these results are doubtful; see the notes after them.", "values": {"formation_energy_eV_per_atom": 0.09, "energy_above_hull_meV_per_atom": 263, "cohesive_energy_eV_per_atom": 5.28, "band_gap_eV": 0.99, "gap_is_direct": true, "least_direct_gap_eV": 0.99, "density_g_per_cm3": 1.34, "volume_Å3_per_atom": 9.98, "magnetic_order": "none", "covalent_groups_of_non_metals_per_formula_unit": {"C12H4N4": 1, "C18H18N2": 1}, "dimensions_of_bonding": 0, "is_polar": false, "nearest_neighbours_Å": {"C–H": 1.08, "C–N": 1.17, "C–C": 1.38}, "neighbours": {"C1, C2, C7, C9, C10, C11 and C14": "1 H at 1.08 to 1.09 Å and 2 C at 1.38 to 1.41 Å (C–C–C 119 to 122°)", "C3, C5 and C15": "3 C at 1.39 to 1.50 Å", "C4 and C6": "1 N at 1.17 Å and 1 C at 1.39 Å (N–C–C 177 to 178°)", "C8 and C13": "1 H at 1.08 Å, 1 N at 1.35 Å and 1 C at 1.38 Å (N–C–C 120°)", "C12": "2 H at 1.09 Å (109° apart), 1 N at 1.49 Å and 1 C at 1.50 Å (N–C–C 111°)", "H1, H2, H3, H4, H5, H6, H7, H8, H9, H10 and H11": "1 C at 1.08 to 1.09 Å", "N1 and N2": "1 C at 1.17 Å", "N3": "3 C (2 at 1.35 and 1 at 1.49 Å)"}, "lowest_mixture_of_other_formulas": [{"formula": "C", "share_of_atoms": 0.5}, {"formula": "NH3", "space_group": "P2_13", "share_of_atoms": 0.414, "formation_energy_eV_per_atom": -0.365, "structure_is_from": "the Materials Project"}, {"formula": "CH4", "space_group": "I-43m", "share_of_atoms": 0.086, "formation_energy_eV_per_atom": -0.258, "structure_is_from": "the Materials Project"}], "energy_above_that_mixture_meV_per_atom": 263}, "structure": {"cell": {"a": 7.739, "b": 7.963, "c": 10.61, "alpha": 112.68, "beta": 103.64, "gamma": 92.98}, "sites": [["C", "2i", 0.0066, 0.1425, 0.1289], ["C", "2i", 0.0368, 0.8299, 0.9953], ["C", "2i", 0.0448, 0.9711, 0.1276], ["C", "2i", 0.094, 0.767, 0.2561], ["C", "2i", 0.0964, 0.9432, 0.2588], ["C", "2i", 0.1619, 0.0938, 0.3889], ["C", "2i", 0.2539, 0.8242, 0.6101], ["C", "2i", 0.3254, 0.6768, 0.6271], ["C", "2i", 0.3332, 1.0026, 0.7063], ["C", "2i", 0.3274, 0.459, 0.0077], ["C", "2i", 0.3513, 0.4823, 0.8894], ["C", "2i", 0.4497, 0.4535, 0.2478], ["C", "2i", 0.4524, 0.1229, 0.167], ["C", "2i", 0.4818, 0.0285, 0.8193], ["C", "2i", 0.4756, 0.4766, 0.119], ["H", "2i", 0.0116, 0.2565, 0.2284], ["H", "2i", 0.068, 0.6963, 0.9892], ["H", "2i", 0.1368, 0.797, 0.5219], ["H", "2i", 0.193, 0.4277, 0.0144], ["H", "2i", 0.2338, 0.4666, 0.8037], ["H", "2i", 0.2711, 0.5337, 0.5572], ["H", "2i", 0.2801, 0.1193, 0.6923], ["H", "2i", 0.3071, 0.4305, 0.2409], ["H", "2i", 0.3369, 0.1135, 0.0825], ["H", "2i", 0.4514, 0.835, 0.104], ["H", "2i", 0.4828, 0.4253, 0.6554], ["N", "2i", 0.0873, 0.6177, 0.2517], ["N", "2i", 0.2162, 0.2253, 0.4957], ["N", "2i", 0.4705, 0.7056, 0.7367]], "relaxed_in": "r²SCAN+rVV10", "before_relaxation": {"source": "a measured one from the Crystallography Open Database", "space_group": "P-1", "cell": {"a": 7.931, "b": 7.982, "c": 10.705, "alpha": 111.7, "beta": 104.19, "gamma": 93.7}, "sites": [["C", "2i", 0.0099, 0.1407, 0.1268], ["C", "2i", 0.0357, 0.8316, 0.9968], ["C", "2i", 0.0469, 0.9709, 0.1274], ["C", "2i", 0.0992, 0.7669, 0.2575], ["C", "2i", 0.101, 0.9432, 0.2583], ["C", "2i", 0.1666, 0.0936, 0.3872], ["C", "2i", 0.2474, 0.8193, 0.6134], ["C", "2i", 0.3206, 0.6742, 0.6297], ["C", "2i", 0.3262, 0.9961, 0.7058], ["C", "2i", 0.3317, 0.4591, 0.0082], ["C", "2i", 0.3532, 0.4826, 0.8907], ["C", "2i", 0.4533, 0.4532, 0.2469], ["C", "2i", 0.4549, 0.1246, 0.1721], ["C", "2i", 0.4769, 0.0239, 0.8143], ["C", "2i", 0.478, 0.4764, 0.1185], ["H", "2i", 0.0163, 0.2365, 0.2111], ["H", "2i", 0.0595, 0.7176, 0.9931], ["H", "2i", 0.1456, 0.7985, 0.5406], ["H", "2i", 0.2186, 0.4316, 0.0135], ["H", "2i", 0.2548, 0.4709, 0.8179], ["H", "2i", 0.2686, 0.5551, 0.5674], ["H", "2i", 0.2786, 0.0953, 0.6954], ["H", "2i", 0.3283, 0.4328, 0.2382], ["H", "2i", 0.3545, 0.1068, 0.0989], ["H", "2i", 0.4686, 0.858, 0.1226], ["H", "2i", 0.4914, 0.4357, 0.6704], ["N", "2i", 0.0932, 0.6199, 0.2544], ["N", "2i", 0.2198, 0.2225, 0.4913], ["N", "2i", 0.4674, 0.7045, 0.7358]]}}, "measured": ["Measured at 130 K: a = 7.931 Å, b = 7.982 Å, c = 10.705 Å, α = 111.70°, β = 104.19° and γ = 93.70° (Hudson and Robson, Crystal Growth & Design, 2009; COD 4509407). The relaxed volume is 3.8% smaller. In the measured cell, the relaxed fractional coordinates put every atom but H within 0.09 Å of its measured place, and every H within 0.23 Å. A measured place of H is often rough, above all where it was found with X-rays, which hardly see H and put it too near the atom that it is bonded to."], "notes_on_the_results": {"notes": ["DFT reaches this structure both by itself and after a learned potential has taken the relaxation's first steps. No distortion of lower symmetry was looked for, except any that an order of spins or orbitals brings, so the crystal may be unstable against one.", "The strongest bonds, judged by their lengths, form separate C₁₈H₁₈N₂ and C₁₂H₄N₄ groups, and the shortest contact between those is H–H at 2.19 Å. Between atoms other than H it is C–N at 3.16 Å.", "No moments survive from a start with parallel spins.", "The band gap is direct, at the zone-boundary point k = (0, 0.5, −0.5). The valence bands are as high at a point near k = (0.17, −0.29, 0.57), to within 0.01 eV. Here k is in the reciprocal axes of the conventional cell.", "In our tests on crystals of molecules, so narrow a gap in r²SCAN+rVV10 was typically 25 to 40% narrower than HSE06's, which may itself be too narrow."]}, "run_times": {"relaxation_and_ground_state": ["The learned potential PET-MAD, first guess at the structure, which DFT may not use (58 atoms): 42 s on 4 vCPUs (AMD EPYC).", "r²SCAN+rVV10 single point, 2 runs (58 atoms, 18 k-points, spin-polarised): 8 to 11 s each on 16 vCPUs (AMD EPYC).", "r²SCAN+rVV10 relaxation, 5 runs (58 atoms): from 13 s (72 k-points, 2 steps) to 2.2 min (36 k-points, 16 steps) on 16 vCPUs, summing to 3.5 min.", "r²SCAN+rVV10 single point with band energies, 2 runs (58 atoms, 48 k-points): 32 s (bands at 180 k-points) and 37 s (bands at 77 k-points) on 16 vCPUs (AMD EPYC).", "Together these used 81 vCPU-minutes."]}}